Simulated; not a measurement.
{"formula": "Ba5Bi3O11", "space_group": "Amm2", "property": "band gap", "method": {"name": "HSE06, without phonons or spin–orbit coupling", "program": "dft", "known_error": "We have no test on such magnets, and in our tests on 44 magnetic insulators of 3d metals HSE06 missed the measured gap by 0.7 eV on average."}, "notes": ["Whether the gap is direct is judged in the zone of the magnetic cell, which is twice as large as the crystal's primitive cell and folds its bands.", "Spin–orbit coupling, which is left out, may narrow or close this gap.", "In our tests on 266 insulators with bismuth, it took 0.45 eV off the gap in the median, and up to 1.7.", "HSE06 with spin–orbit coupling isn't set up here for magnets.", "The remaining notes are on the crystal's structure and ground state.", "Without a U, r²SCAN can turn an insulating oxide or halide with moments into a metal.", "r²SCAN can give a metal moments that are too large, or that the real one lacks, and can choose the wrong order."], "caution": "The crystal's structure or ground state is in some doubt; see the notes after the results.", "values": {"band_gap_eV": 0.53, "gap_type": "direct", "least_direct_gap_eV": 0.53, "band_gap_with_spin_orbit_eV": null, "sizes_of_the_largest_moments_within_atomic_spheres_μB": {"O": 0.2}}, "structure": {"cell": {"a": 9.127, "b": 8.747, "c": 8.791}, "sites": [["Ba", "2a", 0, 0, 0], ["Ba", "8f", 0.2741, 0.2474, 0.2298], ["Bi", "2a", 0, 0, 0.5106], ["Bi", "2b", 0.5, 0, -0.0188], ["Bi", "2b", 0.5, 0, 0.4888], ["O", "2a", 0, 0, 0.2743], ["O", "2b", 0.5, 0, 0.2231], ["O", "2b", 0.5, 0, 0.7415], ["O", "4c", 0.25, 0, 0.5144], ["O", "4c", 0.2698, 0, -0.0279], ["O", "4d", 0, 0.2136, 0.6344], ["O", "4e", 0.5, 0.2415, -0.0107]], "relaxed_in": "r²SCAN", "starting_structure": "a calculated one from the Materials Project"}, "ground_state": {"method": "r²SCAN", "program": "dft", "energy_above_hull_meV_per_atom": 75, "band_gap_eV": 0.0, "band_gap_with_spin_orbit_eV": 0.0, "magnetic_order": "antiferromagnetic"}, "notes_on_the_results": {"notes": ["The structure was relaxed as a metal's, since r²SCAN leaves it no gap.", "The remaining notes are on the crystal's structure and ground state.", "By the formula's charges, its Bi has a partly filled s shell, so in the real crystal those ions may split into two valences, and have no moments. In our tests the lowest forms of BaBiO₃, SrBiO₃ and BiO₂ had two Bi sites and no moments."]}, "run_times": {"this_property": ["HSE06 single point with band energies, 2 runs (38 atoms, 3×3×3 k-mesh, bands at 5 k-points, spin-polarised): 2.5 to 3.8 min each on 32 vCPUs."]}}